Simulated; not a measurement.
{"formula": "Co2Zn", "space_group": "I4/mmm", "property": "orbital make-up of the electronic states", "method": {"name": "r²SCAN, with Löwdin's projections of the states", "program": "our DFT code", "known_error": "In our tests on 61 crystals, our DFT code and VASP agreed within 0.05 eV on a centre and 1 point on a share nine times in ten, but another choice of orbitals often changes a share by 10 to 60% of itself, and typically moves a centre by 0.1 eV, or by 0.3 for an early metal's d and 0.7 for a metal's p."}, "notes": ["Our DFT code projects the states on free atoms' orbitals, made orthogonal by Löwdin's method, and our own script averages over energy, so counts and shares are approximate.", "A shell's centre is the mean energy of the middle 80% of its filled states, over all its element's atoms, and its marks are the means around their 10% and 90% points. Its count includes its share of the bonds, so a formally empty shell has one too.", "In our tests against measurement (in arXiv:1505.05245 and arXiv:2007.11150), r²SCAN put the d states of Zn and Cd 1.6 to 3.2 eV too high.", "Energies are from the Fermi level, and states are counted down to −12 eV, or −17 for Zn 3d. A shell may have gaps between its marks, so its centre is a mean and needn't be a level. Weight in a distant band can pull a mark far out, and the centre too.", "Densities of states are of both spins, and are converged to about 5%, except beside narrow peaks and in dips. Those at the Fermi level are averaged over about 0.1 eV, so beside a steep edge they take in its tail.", "The rest of the states lies in shells that aren't named, such as most elements' outer s, or in no orbital, as between the atoms. Most metals' empty p shells aren't projected on, so their neighbours' counts and shares take in part of that weight.", "The remaining notes are on the crystal's structure and ground state.", "r²SCAN puts the magnetic metals Cr, Fe and Co too low in energy beside many of their compounds, so one that has been made can seem unstable, most of all where that element is among its competing phases.", "r²SCAN can give a metal moments that are too large, or that the real one lacks, and can choose the wrong order."], "caution": "The crystal's structure or ground state is in some doubt; see the notes after the results.", "values": {"filled_shells": {"Co 3d": {"electrons_per_atom": 7.8, "centre_eV": -2.91, "lower_mark_eV": -4.9, "upper_mark_eV": -1.1}, "Zn 3d": {"electrons_per_atom": 10.0, "centre_eV": -7.59, "lower_mark_eV": -8.0, "upper_mark_eV": -6.9}}, "states_at_the_fermi_level_per_eV_per_atom": 0.8, "mean_states_per_eV_per_atom_in_ranges_from_the_fermi_level": {"−1.5 to 0 eV": 0.63, "−0.3 to 0 eV": 0.64, "0 to 0.3 eV": 0.88, "0 to 1.5 eV": 0.87}, "shares_at_the_fermi_level_percent": {"Co 3d": 83, "Zn 3d": 1, "the rest": 16}, "states_at_the_fermi_level_per_eV_per_atom_of_its_element": {"Co 3d": 0.99, "Zn 3d": 0.021}}, "structure": {"cell": {"a": 2.857, "c": 8.615}, "sites": [["Co", "4e", 0, 0, 0.3201], ["Zn", "2a", 0, 0, 0]], "relaxed_in": "r²SCAN", "starting_structure": "a calculated one from the Alexandria database"}, "ground_state": {"method": "r²SCAN", "program": "our DFT code", "energy_above_hull_meV_per_atom": 58, "magnetic_order": "ferromagnetic"}, "notes_on_the_results": {"notes": ["Within 1.5 eV of the Fermi level the density of states, per eV and atom and averaged over about 0.1 eV, is highest (1.36) at +0.60 eV. It stays above half of that from +0.38 to +1.13 eV. Within 1.5 eV of the Fermi level it is lowest (0.42) at −1.10 eV.", "The remaining notes are on the crystal's structure and ground state.", "The crystal's relaxation moved far from the starting structure.", "The crystal's relaxation began in space group Immm with 3 atoms in the primitive cell, and ended within 0.03 Å of the higher symmetry of space group I4/mmm.", "Another structure of this formula, one from Alexandria in space group I4/mmm too, with much the same sites but 2% smaller in volume, lies 8 meV per atom below the crystal."]}, "run_times": {"this_property": ["Our DFT code, r²SCAN single point with density of states (3 atoms, 13×13×13 k-mesh, 24×24×24 k-mesh for the density of states, spin-polarised): 23 s on 16 vCPUs (Intel Xeon)."]}}